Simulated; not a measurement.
{"formula": "C26H20N2O4S4", "space_group": "P-1", "property": "spin–orbit splittings at the band edges", "method": {"name": "r²SCAN with spin–orbit coupling", "program": "dft", "known_error": "In our tests on 11 semiconductors with no atom heavier than tellurium, r²SCAN's split-off energies were typically 5% under the measured ones (in Carrier and Wei, arXiv:cond-mat/0403409), while its gaps are usually too narrow, and its spin splittings have had only one test against measurement (Sakano et al., arXiv:1205.3005)."}, "notes": ["The bands, and so the gap, were made self-consistent with spin–orbit coupling, with no atom moved.", "The crystal has an inversion, which with time reversal keeps every level twofold, so no band's spins are split.", "Coordinates of k are in the reciprocal axes of the conventional cell."], "caution": "The crystal's structure or ground state is in some doubt; see the notes after the results.", "values": {"r²SCAN_gap_without_the_coupling_eV": 1.22, "r²SCAN_gap_with_the_coupling_eV": 1.22, "valence_top_at": "zone-boundary point k = (0.5, 0.5, 0.5)", "conduction_bottom_at": "zone-boundary point k = (0.5, 0.5, 0.5)", "valence_spin_splitting_meV": 0, "valence_spin_splitting_coefficient_α_eV_Å": 0, "conduction_spin_splitting_meV": 0, "conduction_spin_splitting_coefficient_α_eV_Å": 0}, "structure": {"cell": {"a": 4.848, "b": 5.418, "c": 22.508, "alpha": 83.82, "beta": 91.99, "gamma": 81.71}, "sites": [["C", "2i", -0.0661, 0.225, 0.2286], ["C", "2i", 0.0105, 0.2833, 0.5734], ["C", "2i", 0.0587, 0.471, 0.5299], ["C", "2i", 0.1148, 0.6925, 0.9305], ["C", "2i", 0.1649, 0.2786, 0.6274], ["C", "2i", 0.0707, 0.5811, 0.1783], ["C", "2i", 0.2758, 0.6362, 0.8752], ["C", "2i", 0.1419, 0.3137, 0.2662], ["C", "2i", 0.2935, 0.8086, 0.9736], ["C", "2i", 0.2248, 0.5259, 0.2377], ["C", "2i", 0.3344, 0.4642, 0.6261], ["C", "2i", 0.5181, 0.5126, 0.6732], ["C", "2i", 0.4186, 0.6285, 0.2711], ["H", "2i", 0.0756, 0.177, 0.0834], ["H", "2i", -0.0527, 0.481, 0.0485], ["H", "2i", 0.1347, 0.8459, 0.434], ["H", "2i", 0.1523, 0.1494, 0.6671], ["H", "2i", 0.2001, 0.8217, 1.0168], ["H", "2i", 0.4289, 0.4662, 0.8853], ["H", "2i", 0.3868, 0.7921, 0.8605], ["H", "2i", 0.5016, 0.699, 0.9817], ["H", "2i", 0.3194, 0.9977, 0.9546], ["H", "2i", 0.4886, 0.2064, 0.7432], ["O", "2i", 0.194, 0.9511, 0.7616], ["O", "2i", 0.081, 0.7494, 0.1388], ["N", "2i", 0.097, 0.6074, 0.824], ["S", "2i", 0.2997, 0.6435, 0.5571], ["S", "2i", 0.3008, 0.2312, 0.3352]], "relaxed_in": "r²SCAN+rVV10", "starting_structure": "a measured one from the Crystallography Open Database"}, "ground_state": {"method": "r²SCAN+rVV10", "program": "dft", "energy_above_hull_meV_per_atom": 207, "magnetic_order": "none"}, "notes_on_the_results": {"notes": ["Without the coupling, neither edge is a threefold level that lies clear of the other bands, so no split-off energy is given.", "The remaining notes are on the crystal's structure and ground state.", "The crystal's relaxation moved far from the starting structure.", "Its volume ends 10% smaller and its cell's a ends 8% shorter than in the measured structure from which it began. The calculation leaves out thermal and zero-point expansion.", "In our tests on crystals of molecules, so narrow a gap in r²SCAN+rVV10 was typically 25 to 40% narrower than HSE06's, which may itself be too narrow."]}, "run_times": {"this_property": ["r²SCAN single point, 2 runs (56 atoms): 7 s (25 k-points) and 20 s (72 k-points) on 16 vCPUs (AMD EPYC).", "r²SCAN single point with band energies, 2 runs (56 atoms, 25 k-points): 11 s (bands at 17 k-points) and 20 s (bands at 86 k-points) on 16 vCPUs (AMD EPYC).", "r²SCAN+SOC single point with band energies (56 atoms, 25 k-points, with a search for the band edges over many further k-points): 42 s on 16 vCPUs (Intel Xeon).", "Together these used 27 vCPU-minutes."]}}